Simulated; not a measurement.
{"formula": "MgNi4O8", "space_group": "R-3m", "property": "lattice thermal conductivity", "of": {"temperature_K": 600}, "method": {"name": "the phonons' Boltzmann equation with three-phonon, four-phonon and isotope scattering but none by spins, and wave-like tunnelling between branches, on forces from r²SCAN+U", "program": "The DFT code, phono3py 4.13 and FourPhonon 1.3, with our own scripts for the force constants", "known_error": "In our test of r²SCAN near 300 K on 44 crystals that are bonded in three dimensions, it lay typically 13% above single crystals' measured values and 50% above polycrystals', and one in ten was off by a factor of 2. None of those was a metal or a magnet, or held hydrogen."}, "notes": ["The crystal is taken as perfectly ordered, and any mixing of its elements on one kind of site, as in a solid solution, would usually lower the conductivity, and greatly if their masses differ widely.", "The conductivity is a mean over directions, for the perfect lattice as it is at 0 K, whether or not that survives to this temperature.", "The force constants were fitted to the forces in 46 randomly displaced supercells, with Born charges found by perturbation theory with PBEsol+U, on the crystal as relaxed in that, with a U of 6.2 eV on Ni.", "The strongest bonds set the cubic forces' share, which says little of a loosely held atom.", "The carriers' medians are weighted by the heat that each mode carries, and that of the free path needn't be the product of the other two. These medians follow whichever modes still carry the heat, so more scattering can raise them.", "The carriers' speed along a direction is only its part that way, and the figures that name no direction are of the mean.", "Branches are counted from the lowest at each wavevector.", "The phonons' mesh has 729 wavevectors, and a listed mode's share of the heat is that of all its equivalent wavevectors together. The modes nearest Γ also stand for the longer waves that the mesh misses, so their shares, and those of the lowest frequencies, depend on the mesh.", "Tunnelling between branches is in the conductivity, and is left out of the shares of the heat and of the medians.", "The grains' walls are taken to scatter every phonon. The values by axis within one grain have the bulk crystal's tunnelling.", "An element's sites are numbered in the order in which the structure lists them.", "The heat capacity and the diffusivity too are the vibrations' alone.", "Wavevectors q are in the reciprocal axes of the conventional cell.", "The remaining notes are on the crystal's structure and ground state.", "In our tests on oxides of divalent Mn or Ni, the gap in r²SCAN with a U was mostly too narrow, by up to 1.8 eV.", "r²SCAN+U can choose the wrong magnetic order, or give one to a crystal that really has none."], "structure": {"cell": {"a": 5.65, "c": 14.648}, "sites": [["Mg", "3a", 0, 0, 0], ["Ni", "3b", 0, 0, 0.5], ["Ni", "9d", 0.5, 0, 0.5], ["O", "6c", 0, 0, 0.2312], ["O", "18h", 0.154, 0.846, 0.098]], "relaxed_in": "r²SCAN+U (U = 2.4 eV on Ni)", "starting_structure": "a calculated one from the Materials Project"}, "values": {"conductivity_W_per_m_K": 14, "conductivity_by_axis_W_per_m_K": {"a": 19, "b": 19, "c": 4.2}, "isotopically_pure_conductivity_W_per_m_K": 15, "conductivity_in_100_nm_grains_W_per_m_K": 10, "conductivity_by_axis_within_one_100_nm_grain_W_per_m_K": {"a": 14, "b": 14, "c": 2.8}, "frequency_below_which_heat_is_carried_in_100_nm_grains_cm-1": {"50%": 143, "90%": 337}, "percent_of_heat_by_the_lowest_three_branches_in_100_nm_grains": 63, "lattice_thermal_diffusivity_mm2_per_s": 4.0, "isochoric_heat_capacity_MJ_per_m3_K": 3.6, "heat_carriers": {"median_free_path_nm": 28, "median_speed_km_per_s": 4.5, "median_lifetime_ps": 5.3, "percent_of_heat_capacity_that_carries_half_the_heat": 1.5}, "heat_carriers_along_the_best_direction": {"median_speed_km_per_s": 3.9, "median_lifetime_ps": 5.2, "percent_of_heat_capacity_that_carries_half_the_heat": 0.97}, "heat_carriers_along_the_worst_direction": {"median_speed_km_per_s": 2.3, "median_lifetime_ps": 11, "percent_of_heat_capacity_that_carries_half_the_heat": 0.29}, "frequency_below_which_heat_is_carried_cm-1": {"50%": 122, "90%": 282}, "percent_of_heat_by_frequency_cm-1": {"0 to 50": 13, "50 to 100": 25, "100 to 150": 26, "150 to 200": 15, "200 to 250": 9, "250 to 300": 3, "300 to 350": 3, "350 to 400": 2, "over 400": 4}, "percent_of_heat_by_branch": {"1": 12, "2": 27, "3": 32, "4": 6, "5": 3, "6": 4, "7 to 39": 15}, "modes_that_carry_the_most_heat": [{"branch": 3, "at": "q = (1/9, 0, 0)", "equivalent_wavevectors": 6, "frequency_cm-1": 62, "speed_km_per_s": 8.1, "lifetime_ps": 29, "percent_of_heat": 6.1}, {"branch": 2, "at": "q = (1/9, 0, 0)", "equivalent_wavevectors": 6, "frequency_cm-1": 37, "speed_km_per_s": 4.9, "lifetime_ps": 50, "percent_of_heat": 3.8}, {"branch": 3, "at": "q = (1/9, 0, 1/3)", "equivalent_wavevectors": 6, "frequency_cm-1": 68, "speed_km_per_s": 7.2, "lifetime_ps": 17, "percent_of_heat": 2.6}, {"branch": 2, "at": "q = (0, 1/9, 1/3)", "equivalent_wavevectors": 6, "frequency_cm-1": 43, "speed_km_per_s": 4.4, "lifetime_ps": 46, "percent_of_heat": 2.5}, {"branch": 3, "at": "q = (1/9, 1/9, 1/3)", "equivalent_wavevectors": 12, "frequency_cm-1": 110, "speed_km_per_s": 7.5, "lifetime_ps": 8.9, "percent_of_heat": 2.3}, {"branch": 3, "at": "q = (1/9, 1/9, 0)", "equivalent_wavevectors": 6, "frequency_cm-1": 106, "speed_km_per_s": 7.8, "lifetime_ps": 12, "percent_of_heat": 1.7}, {"branch": 3, "at": "q = (0, 1/9, 1/3)", "equivalent_wavevectors": 6, "frequency_cm-1": 70, "speed_km_per_s": 7.4, "lifetime_ps": 10, "percent_of_heat": 1.6}, {"branch": 3, "at": "q = (2/9, 0, 1/3)", "equivalent_wavevectors": 6, "frequency_cm-1": 124, "speed_km_per_s": 7.5, "lifetime_ps": 11, "percent_of_heat": 1.4}], "heat_capacity_weighted_anharmonic_linewidth_percent_of_frequency": 1.5, "cubic_forces_at_classical_thermal_displacements_percent_of_harmonic": 18, "four_phonon_percent_of_heat_carrying_phonons_scattering": 6, "tunnelling_percent_of_conductivity": 4}, "ground_state": {"method": "r²SCAN+U", "program": "dft", "energy_above_hull_meV_per_atom": 55, "magnetic_order": "antiferromagnetic"}, "notes_on_the_results": {"notes": ["The forces are those of the antiferromagnetic state that was calculated, at 0 K. Its spins then have less symmetry than the crystal, so the fit averages the force constants over their domains, and misses the harmonic forces by 0.7%. Heat that the spins carry is left out, and so is their scattering of phonons. That scattering would lower the lattice's part, above all where the spins are disordered. In our test at 300 K, MnF₂, MnO and MnTe, and NiO and Fe₂O₃ with a U, came out at 0.7 to 1.4 times their measured conductivities, but Cr₂O₃ at 3.4 times.", "The conductivity would be 7% higher without four-phonon scattering, and 1% lower in the relaxation-time approximation.", "Our own correction for the longest sound waves, which phono3py's mesh samples poorly, gives 9% of the conductivity.", "Tunnelling isn't calculated again for the mean values without four-phonon scattering, with one isotope of each element and in grains, but is held at 0.60 W/(m K).", "By the fitted force constants, the lowest optical mode at Γ is 182 cm⁻¹, moving the atoms mostly along c, with 94% of its kinetic energy on Ni (80% on Ni1 and 14% on Ni2); and the lowest mode of the waves that double the cell, at q = (0, 0, 3/2), is 67 cm⁻¹, moving the atoms mostly perpendicular to c, with 66% of its kinetic energy on Ni (52% on Ni2 and 14% on Ni1) and 34% on O (23% on O2 and 11% on O1).", "A separate calculation of its harmonic spectrum, by frozen waves, found no imaginary mode at its own wavevectors."]}, "run_times": {"this_property": ["Drawing of randomly displaced supercells: 2 s on 4 vCPUs (Intel Xeon).", "r²SCAN+U single point, 9 runs (spin-polarised): from 4 s (78 atoms, 2×2×2 k-mesh) to 6 s (130 atoms, 2×2×2 k-mesh) on one H100 GPU, summing to 47 s.", "r²SCAN+U single point, 27 runs (spin-polarised): from 30 s (78 atoms, 2×2×2 k-mesh) to 3.6 min (104 atoms, 2×2×2 k-mesh) on 16 vCPUs, summing to 45 min.", "r²SCAN+U single point, 14 runs (spin-polarised): from 75 s (78 atoms, 2×2×2 k-mesh) to 18 min (104 atoms, 2×2×2 k-mesh) on 4 vCPUs, summing to 66 min.", "PBEsol+U single point, 3 runs (26 atoms, spin-polarised): from 35 s (36 k-points) to 1.9 min (192 k-points) on 4 vCPUs (Intel Xeon), summing to 3.4 min.", "PBEsol+U relaxation (26 atoms, 72 k-points, spin-polarised, 5 steps): 37 s on 4 vCPUs (AMD EPYC 9R45).", "PBEsol+U single point with band energies, 3 runs (26 atoms, 150 k-points, spin-polarised): from 60 s (bands at 19 k-points) to 2.1 min (bands at 160 k-points) on 4 vCPUs (Intel Xeon 6975P-C), summing to 4.5 min.", "PBEsol+U DFPT permittivity and Born charges with their ground state (26 atoms, 150 k-points, 600-point k-mesh for the field's response in a reduced basis, spin-polarised): 21 min on 32 vCPUs (Intel Xeon).", "phono3py and FourPhonon, phonon Boltzmann transport with three-phonon scattering and randomly sampled four-phonon processes, after a fit of force constants to given forces (13 atoms, 729 three-phonon q-points): 5.4 min on 16 vCPUs (AMD EPYC).", "Together these used 30 vCPU-hours and 47 s of an H100."]}}